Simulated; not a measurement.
{"formula": "La2YBi2", "space_group": "P4/mbm", "property": "magnetic ground state among collinear orders", "method": {"name": "r²SCAN+rVV10", "program": "dft", "known_error": "On metals with no moment on V to Ni or in an f shell in our tests, it told rightly whether a magnet has a net moment or is an antiferromagnet in 4 of 7, gave moments to 7 of 18 that have no magnetic order, and made weak magnets' moments several times too large. Its competing phases and elements may have used any of our builds. Put on one zero, their energies agreed within 0.13 meV per atom in nine of ten, but about one magnetic run in fifty ended in another state."}, "notes": ["The moments are spins alone, and a site's is that within a sphere whose radius is about 0.4 of its atom's shortest bond.", "The values with spin–orbit coupling rest on a further run, with no atom moved and the spins started along c. All the others leave it out."], "caution": "Some of these results are doubtful; see the notes after them.", "values": {"magnetic_order": "antiferromagnetic", "kind_of_order_is_decided_in_this_method": true, "net_moment_μB_per_formula_unit": 0.0, "site_moments_μB": {"La": [0.21, -0.21]}, "with_spin_orbit": {"sizes_of_spin_moments_μB": {"La": 0.21}}, "without_it_on_the_same_k_points": {"sizes_of_spin_moments_μB": {"La": 0.2}}, "list_of_orders": [{"order": "the ground state's order (spins opposed in none of the La–La pairs at 4.49 Å and half at 4.61 Å)", "energy_meV_per_magnetic_atom": -5.6}, {"order": "spins opposed in none of the La–La pairs at 4.49 Å and 1/4 at 4.61 Å (0.2 μB on only 3/4 of the La)", "energy_meV_per_magnetic_atom": -2.9}, {"order": "parallel spins", "energy_meV_per_magnetic_atom": 0}, {"order": "spins opposed in all of the La–La pairs at 4.49 Å and half at 4.61 Å (0.2 μB on only half of the La)", "energy_meV_per_magnetic_atom": 5.7}]}, "structure": {"cell": {"a": 8.59, "c": 4.485}, "sites": [["La", "4g", 0.1504, 0.6504, 0], ["Y", "2b", 0, 0, 0.5], ["Bi", "4h", 0.346, 0.846, 0.5]], "relaxed_in": "r²SCAN+rVV10", "starting_structure": "a calculated one from the Alexandria database"}, "ground_state": {"method": "r²SCAN+rVV10", "program": "dft", "energy_above_hull_meV_per_atom": 15}, "notes_on_the_results": {"notes": ["By their coarse meshes of k-points, the list's energies can be several meV off.", "Spins are parallel out to 4.48 Å, and opposed in half of the La–La pairs at 4.62 Å and in none at 5.78 Å. The spins form alternating (110) layers, 1.8 to 2.4 Å apart. DFT often gives a metal weak moments that the real one lacks, so this one's may not be real.", "This is the lowest state found from 12 collinear starts. The list's distances and energies, per La, are from rougher runs with fewer k-points, on the structure relaxed from parallel spins. With the two compared states relaxed and with the full k-points, this state lies 6.1 meV per La below parallel spins. The list leaves out the state without moments, which lies at +15.4."]}}